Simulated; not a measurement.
{"material": "amorphous Ga₁₃Se₈₇", "nominal_atomic_percent": {"Ga": 13.0, "Se": 87.0}, "how_its_cells_were_made": "A learned potential (a NEP) cooled 6 melts of about 100 atoms (starting temperature 1200 K) at 0.7 K/ps, under 0.3 GPa, and another, PET-MAD, annealed them. VASP, in r²SCAN+rVV10 without spin, then relaxed each glass's atoms and volume at 0 K. The melts were cooled under a load, which was chosen to bring six trial glasses near their measured densities. So fast a quench leaves more disorder than a real glass has, and the composition may really crystallise or unmix.", "cell": "Number 4 of 6. One cell's values scatter about the glass's.", "atoms_in_the_cell": {"Ga": 12, "Se": 85}, "structure": {"method": "A learned potential's quench, last relaxed in r²SCAN+rVV10 by our DFT code.", "cubic_cell_side_angstrom": 14.166, "positions_angstrom": {"Ga": [[3.81, 11.34, 2.38], [13.36, 13.88, 9.56], [6.68, 2.33, 2.34], [1.06, 12.27, 4.16], [2.59, 13.39, 11.08], [2.08, 13.21, 7.43], [3.51, 0.65, 2.83], [4.87, 13.83, 13.74], [0.6, 10.61, 9.69], [3.64, 2.98, 0.51], [1.72, 2.2, 8.89], [6.87, 2.63, 13.02]], "Se": [[11.59, 8.99, 9.85], [14.02, 2.75, 7.42], [10.47, 2.84, 0.85], [2.85, 0.64, 0.47], [12.32, 10.47, 3.08], [7.63, 12.36, 11.53], [5.04, 13.15, 3.4], [5.77, 7.94, 13.39], [4.64, 7.68, 2.09], [4.39, 2.96, 2.84], [0.99, 8.53, 10.86], [11.83, 5.68, 7.2], [7.88, 2.12, 10.93], [8.01, 8.07, 14.15], [5.05, 11.45, 0.23], [6.0, 2.69, 9.69], [11.72, 5.67, 3.23], [10.33, 13.74, 6.76], [0.16, 9.77, 7.36], [1.45, 3.94, 0.37], [6.43, 12.85, 8.22], [9.79, 8.47, 3.69], [13.4, 7.05, 4.32], [9.53, 12.38, 3.51], [7.83, 4.46, 1.88], [9.45, 11.02, 12.13], [3.46, 0.98, 7.8], [7.35, 11.82, 6.32], [14.05, 5.14, 7.78], [4.33, 9.38, 3.68], [1.67, 12.0, 12.79], [11.55, 1.28, 9.93], [13.96, 13.92, 7.25], [12.94, 11.81, 10.58], [2.33, 7.38, 6.46], [4.97, 4.01, 13.05], [5.68, 3.52, 6.29], [0.02, 1.35, 2.39], [12.96, 11.88, 4.87], [3.46, 10.52, 12.82], [12.13, 1.72, 3.39], [13.69, 4.89, 11.01], [7.83, 7.22, 4.04], [5.98, 7.88, 11.06], [8.74, 10.31, 0.11], [6.51, 11.14, 9.85], [7.32, 5.93, 10.87], [3.34, 3.8, 6.22], [11.29, 6.7, 13.41], [12.13, 12.74, 0.61], [2.81, 4.31, 9.44], [1.43, 0.64, 4.18], [2.55, 7.45, 1.01], [8.7, 4.17, 13.91], [9.6, 11.53, 6.98], [4.78, 0.06, 11.42], [0.9, 1.01, 10.85], [11.64, 14.09, 12.9], [10.68, 5.26, 10.53], [2.66, 11.61, 5.78], [12.16, 8.94, 7.52], [12.0, 3.77, 4.6], [1.47, 11.53, 1.97], [7.82, 1.58, 4.3], [9.9, 13.21, 1.37], [3.53, 5.92, 5.12], [1.41, 5.63, 1.99], [7.82, 6.53, 6.26], [9.66, 0.37, 8.86], [14.03, 8.82, 2.92], [12.14, 2.15, 13.58], [10.47, 4.23, 8.43], [6.01, 1.25, 5.74], [5.31, 9.31, 7.27], [3.7, 7.9, 8.28], [9.86, 7.45, 10.03], [6.94, 0.78, 0.43], [12.07, 9.08, 13.16], [0.17, 8.92, 13.05], [1.88, 4.93, 11.48], [13.25, 5.58, 13.34], [7.39, 8.34, 7.72], [2.69, 11.76, 9.28], [6.66, 4.83, 8.91], [8.32, 10.38, 3.39]]}}, "density": {"method": "The volume that VASP's r²SCAN+rVV10 gave after the learned potential's quench.", "known_error": "It was about 4% under the measured density in 32 chalcogenide glasses and films.", "g_per_cm3": 4.41}, "thermal_conductivity": {"method": "Calculated by the harmonic theory of Allen and Feldman, in r²SCAN+rVV10 without spin, by our plane-wave PAW DFT code. That relaxed the cell's atoms again at its volume, to 0.003 eV/Å, and found its force constants by perturbation theory, at 420 eV and Γ. They were interpolated to 4×4×4 wavevectors. The long-ranged forces of the Born charges are left out in this cell, where the filled and empty levels at that k-point, which may be a defect's, lie within 0.5 eV, and the levels there are smeared by 0.05 eV. A mode's diffusivity sums its couplings to the others by the heat flux, and we gave that sum's delta function a Gaussian's standard deviation of 0.37 meV, which is four spacings of the lower half of the modes. The modes have Bose–Einstein statistics, and the structure is frozen at every temperature. Anharmonicity, the long free paths of sound waves, any electrons' heat and a film's interfaces are left out.", "known_error": "It usually reads low, and it failed its check on changes. For about 35 chalcogenide glasses and films at room temperature, it gave a median of about 0.75 of the measured value, and 0.6 to 1.15 for eight in ten. Most bulk selenides read about 0.7, as did Ge₂Sb₂Te₅, the best-measured film, while one laboratory's films and two Te-rich glasses mostly read high. It followed the changes among bulk Ge–Ga–Se glasses, but among like tellurides it did worse than assuming none. Other temperatures are unchecked, and many such glasses soften or crystallise below 600 K.", "at_300_k_w_per_m_k": 0.137, "along_x_y_and_z_at_300_k_w_per_m_k": [0.119, 0.152, 0.141], "by_temperature_w_per_m_k": {"100 K": 0.125, "150 K": 0.132, "200 K": 0.135, "250 K": 0.137, "300 K": 0.137, "400 K": 0.138, "500 K": 0.139, "600 K": 0.139}}, "run_times": ["r²SCAN+rVV10 relaxation, perturbation theory and Allen–Feldman sums in our DFT code (97 atoms): 3,176 s on 16 vCPUs (AMD EPYC)."]}